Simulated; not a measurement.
{"formula": "BaGe(PO4)2", "space_group": "C2/m", "property": "surface energy and band edges", "of": {"face": "(1 1 -2)", "termination": "O, with O at 0.19 Å and 2 O at 0.93 Å beneath it as cut"}, "method": {"name": "r²SCAN on a slab, with HSE06 for the band edges that are marked so", "program": "dft", "known_error": "In our tests on ten faces, ionisation energies were on average 0.4 eV off in HSE06 and 0.8 in r²SCAN, and up to 1.1 and 1.7 too low (MgO), and seven faces' affinities 0.3 and 0.4 eV off on average, and up to 0.9 and 1.2; the surface energy is untested."}, "notes": ["The band edges are the crystal's own, and leave out the face's states in the gap.", "The cut breaks 11.3 Ba–O (2.77 to 3.04 Å) and 3.8 Ge–O (1.89 Å) bonds per nm², for the two new faces together.", "The slab is bare and stoichiometric. A learned potential (PET-OMat) chose its cut and starting positions, from which r²SCAN relaxed it, with its middle held. A reconstruction may have been missed.", "The remaining notes are on the crystal's structure and ground state.", "The gap in r²SCAN is typically 20 to 30% too narrow, by our tests."], "structure": {"cell": {"a": 7.978, "b": 5.091, "c": 7.735, "beta": 95.07}, "sites": [["Ba", "2a", 0, 0, 0], ["Ge", "2c", 0, 0, 0.5], ["P", "4i", 0.3694, 0, 0.696], ["O", "4i", 0.2291, 0, 0.5493], ["O", "4i", 0.3174, 0, 0.8794], ["O", "8j", 0.0189, 0.253, 0.3244]], "relaxed_in": "r²SCAN", "starting_structure": "a measured one from the Crystallography Open Database", "slab": {"atoms": 72, "thickness_A": 17.6, "surface_cell": {"a": 4.73, "b": 11.34, "gamma": 96.7}}}, "values": {"surface_energy_J_per_m2": 0.71, "ionisation_energy_eV": 8.07, "electron_affinity_eV": 2.73, "ionisation_energy_hse06_eV": 8.93, "electron_affinity_hse06_eV": 2.39, "gap_at_face_eV": 4.47, "filled_surface_states_above_valence_top_eV": 0.54, "empty_surface_states_below_conduction_bottom_eV": 0.32, "tensile_surface_stress_averaged_over_directions_N_per_m": 1.4, "outer_atoms_move_out_from_slab_middle_A": {"O": -0.12}}, "ground_state": {"method": "r²SCAN", "program": "dft", "energy_above_hull_meV_per_atom": 0, "magnetic_order": "none"}, "run_times": {"this_property": ["The learned potential PET-OMat, first guess at the structure, which DFT may not use (12 atoms): 9 s on 4 vCPUs (AMD EPYC).", "The learned potential PET-OMat, screening and relaxations of candidate slabs, 3 runs (at most 128 atoms): from 82 s (1 face) to 12 min (12 faces) on 16 vCPUs, summing to 16 min.", "r²SCAN relaxation in a fixed cell, 5 runs (cell with vacuum): from 23 s (36 atoms, 12 k-points, 8 steps) to 66 s (48 atoms, 8 k-points, 6 steps) on 16 vCPUs, summing to 3.5 min.", "r²SCAN relaxation in a fixed cell (48 atoms, 12 k-points, cell with vacuum, 5 steps): 49 s on 4 vCPUs (Intel Xeon 6975P-C).", "r²SCAN single point, 7 runs: from 7 s (12 atoms, 84 k-points) to 84 s (48 atoms, 6 k-points, cell with vacuum) on 4 vCPUs, summing to 4.9 min.", "r²SCAN single point, 5 runs (cell with vacuum): from 12 s (48 atoms, 6 k-points) to 29 s (72 atoms, 10 k-points) on 16 vCPUs (AMD EPYC), summing to 1.7 min.", "r²SCAN single point with band energies, 3 runs (bands at 22 k-points, cell with vacuum): from 45 s (60 atoms, 12 k-points) to 96 s (72 atoms, 10 k-points) on 16 vCPUs (AMD EPYC), summing to 3.2 min.", "r²SCAN single point with band energies, 2 runs (12 atoms, bands at 1 k-point): 8 s (36 k-points) and 20 s (48 k-points) on 4 vCPUs.", "HSE06 single point with band energies (12 atoms, 36 k-points, bands at 2 k-points): 14 s on 16 vCPUs (AMD EPYC).", "HSE06 single point, 3 runs (6 k-points, cell with vacuum): from 4.0 min (36 atoms) to 22 min (48 atoms) on 16 vCPUs (AMD EPYC), summing to 36 min.", "Together these used 17 vCPU-hours.", "These runs were for 3 cuts of its faces together."]}}